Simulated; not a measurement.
{"formula": "C22H26Cd2N8O18", "space_group": "P-1", "property": "refractive index and optical absorption", "method": {"name": "r²SCAN+rVV10 by independent particles, moved to HSE06's gap, without excitons, local fields, phonons or spin–orbit coupling", "program": "dft", "known_error": "In our tests on 54 crystals with direct gaps over 1.2 eV, it missed the refractive index measured below the gap by 3% on average, while Abbe numbers were about a quarter too high, and absorption near the edge was often only half the measured."}, "notes": ["Local fields would lower the index and the absorption most for light polarised perpendicular to its chains.", "The onsets share the error of HSE06's gap. In our tests on 150 semiconductors to which it gave 1 to 4 eV, HSE06 missed the measured gap by 0.3 eV on average, and was up to about 1 eV too narrow in ionic ones.", "Coordinates of k are in the reciprocal axes of the conventional cell.", "The remaining notes are on the crystal's structure and ground state.", "The gap in r²SCAN+rVV10 is typically 20 to 30% too narrow, by our tests."], "values": {"refractive_index_at_long_wavelengths": 1.7, "electronic_permittivity": 2.89, "refractive_index_at_589_nm": 1.74, "refractive_index_at_589_nm_by_polarisation": {"at 45° from a": 1.51, "at 32° from c": 1.83, "at 51° from a": 1.85}, "birefringence_at_long_wavelengths": 0.304, "birefringence_at_589_nm": 0.337, "abbe_number": 25, "onset_of_direct_absorption_at_1_per_μm_eV": 3.71, "onset_above_band_gap_eV": 0.09, "onset_of_direct_absorption_at_10_per_μm_eV": 4.26, "direct_absorption_at_589_nm_per_μm": 0, "efficiency_of_an_ideal_solar_cell_0.5_μm_thick_by_direct_absorption_percent": 0.4}, "structure": {"cell": {"a": 7.951, "b": 9.981, "c": 10.488, "alpha": 115.3, "beta": 96.28, "gamma": 91.24}, "sites": [["Cd", "2i", 0.0346, 0.0865, 0.2957], ["C", "2i", 0.1035, 0.7917, 0.2007], ["C", "2i", 0.1243, 0.5409, 0.1988], ["C", "2i", 0.1444, 0.297, 0.2108], ["C", "2i", 0.156, 0.6362, 0.1375], ["C", "2i", 0.1786, 0.3974, 0.1428], ["C", "2i", 0.2363, 0.5869, 0.0155], ["C", "2i", 0.2604, 0.3472, 0.022], ["C", "2i", 0.2539, 0.6954, 0.5884], ["C", "2i", 0.2845, 0.4423, 0.9593], ["C", "2i", 0.4236, 0.7874, 0.4937], ["C", "2i", 0.4689, 0.4199, 0.4499], ["O", "2i", 0.0234, 0.1791, 0.7327], ["O", "2i", 0.0661, 0.3425, 0.3167], ["O", "2i", 0.1895, 0.8876, 0.1813], ["O", "2i", 0.1799, 0.9513, 0.8849], ["O", "2i", 0.193, 0.1224, 0.5049], ["O", "2i", 0.1979, 0.1673, 0.1585], ["O", "2i", 0.3584, 0.4597, 0.7594], ["O", "2i", 0.4264, 0.2668, 0.7923], ["O", "2i", 0.5009, 0.025, 0.1722], ["N", "2i", 0.1809, 0.804, 0.5709], ["N", "2i", 0.2885, 0.8626, 0.5109], ["N", "2i", 0.3618, 0.3854, 0.8277], ["N", "2i", 0.4067, 0.681, 0.5408], ["H", "2i", 0.0578, 0.578, 0.2915], ["H", "2i", 0.1258, 0.1583, 0.5842], ["H", "2i", 0.1748, 0.0259, 0.982], ["H", "2i", 0.2006, 0.6284, 0.6341], ["H", "2i", 0.2312, 0.0265, 0.5011], ["H", "2i", 0.2597, 0.66, 0.9662], ["H", "2i", 0.2965, 0.9627, 0.8655], ["H", "2i", 0.3005, 0.2356, 0.9749], ["H", "2i", 0.3505, 0.3879, 0.4764], ["H", "2i", 0.4121, 0.0833, 0.156], ["H", "2i", 0.4491, 0.4072, 0.3406], ["H", "2i", 0.4371, 0.9445, 0.178], ["H", "2i", 0.4656, 0.1956, 0.55]], "relaxed_in": "r²SCAN+rVV10", "starting_structure": "a measured one from the Crystallography Open Database"}, "ground_state": {"method": "r²SCAN+rVV10", "program": "dft", "energy_above_hull_meV_per_atom": 262, "magnetic_order": "none"}, "notes_on_the_results": {"notes": ["Every transition is moved up by 1.18 eV, which makes the least direct gap 3.65 eV, as in HSE06. The band gap in HSE06 is 3.63 eV, and without phonons nothing is absorbed between the two.", "The transition across r²SCAN+rVV10's least direct gap, at the zone-boundary point k = (0.5, 0, 0), is forbidden or nearly so: its Kane energy 2|p|²/m is under 0.01 eV. The first transition at that point whose mean Kane energy is 1 eV or more lies 2.14 eV higher.", "Some polarisation reaches 1 per μm at 3.69 eV, and at 4.12 eV all of them do, a spread of 0.43 eV. The first polarisation lies at 29° from c and the last at 24° from a, 82° apart. In between, the strongest absorption falls back to 0.27 per μm, at 4.00 eV.", "Up to 11 eV, the mean ε₂, smoothed by 0.1 eV, has 6 peaks, of which the lowest in energy and the most prominent are 0.88 at 4.3 eV, 3.3 at 5.8 eV, 2.3 at 6.6 eV and 2.0 at 7.7 eV."]}, "run_times": {"this_property": ["HSE06 single point with band energies (76 atoms, 12 k-points, bands at 6 k-points): 35 s on 32 vCPUs (AMD EPYC).", "r²SCAN+rVV10 single point with independent-particle optics (76 atoms, 36 k-points, 333 bands, k·p interpolation between the k-points): 68 s on 16 vCPUs (AMD EPYC).", "r²SCAN+rVV10 single point with independent-particle optics (76 atoms, 36 k-points, 1 k-point for the optics, 98 empty bands): 55 s on 16 vCPUs (Intel Xeon).", "Together these used 51 vCPU-minutes."]}}